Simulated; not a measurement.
{"formula": "MoFeP", "space_group": "Pnma", "property": "magnetic ordering temperature, exchange couplings and magnons", "method": {"name": "r²SCAN linear response, with a classical Monte Carlo", "program": "The DFT code and UppASD 6.0.2"}, "notes": ["The spins are turned slightly, with all the electrons free to relax, and the energy is mapped on E = −Σ J e·e over pairs of unit vectors, so a positive J favours parallel spins.", "The response is on a k-mesh of 686 points, with 132 empty bands and a smearing of 0.1 eV.", "The model leaves out anisotropy, which can hold a collinear order against a small gain.", "The Curie–Weiss temperature is much rougher than an ordering temperature, and can have the wrong sign where couplings compete.", "A coupling's neighbours are the number of such pairs that an atom of its first site has, on average.", "The remaining notes are on the crystal's structure and ground state.", "r²SCAN puts the magnetic metals Cr, Fe and Co too low in energy beside many of their compounds, so one that has been made can seem unstable, most of all where that element is among its competing phases.", "r²SCAN can give a metal moments that are too large, or that the real one lacks, and can choose the wrong order."], "caution": "Some of these results are doubtful; see the notes after them.", "values": {"neel_temperature_K": null, "mean_field_temperature_K": null, "curie_weiss_temperature_K": 126, "model_keeps_the_order": false, "magnon_bandwidth_meV": null, "mean_spins_with_what_they_induce_μB": {"Mo": 0.8}, "chief_couplings": [{"pair": "Mo–Mo", "distance_Å": 2.96, "neighbours": 2, "spins": "parallel", "J_meV": 8.3}, {"pair": "Mo–Mo", "distance_Å": 3.12, "neighbours": 2, "spins": "opposed", "J_meV": -4.9}, {"pair": "Mo–Mo", "distance_Å": 3.64, "neighbours": 2, "spins": "parallel", "J_meV": 12.2}, {"pair": "Mo–Mo", "distance_Å": 4.62, "neighbours": 4, "spins": "opposed", "J_meV": 0.6}, {"pair": "Mo–Mo", "distance_Å": 4.79, "neighbours": 4, "spins": "opposed", "J_meV": 0.9}, {"pair": "Mo–Mo", "distance_Å": 6.92, "neighbours": 8, "spins": "half opposed", "J_meV": -0.43}, {"pair": "Mo–Mo", "distance_Å": 7.28, "neighbours": 2, "spins": "parallel", "J_meV": 1.5}]}, "structure": {"cell": {"a": 5.893, "b": 3.638, "c": 6.682}, "sites": [["Mo", "4c", 0.027, 0.25, 0.1727], ["Fe", "4c", 0.14, 0.25, 0.5629], ["P", "4c", 0.2719, 0.25, 0.88]], "relaxed_in": "r²SCAN", "starting_structure": "a calculated one from the Materials Project"}, "ground_state": {"method": "r²SCAN", "program": "dft", "energy_above_hull_meV_per_atom": 16, "magnetic_order": "antiferromagnetic", "kind_of_order_is_decided_in_this_method": false}, "notes_on_the_results": {"notes": ["In this calculation it is a metal. The moment on Fe (0.10 μB) counts as induced, and not as a spin.", "All of one atom's couplings add up to: Mo +44.9 meV. In such a sum each counts as positive where it favours this order. The model fades them out between 7 and 14 Å, and each sum is of the faded ones, though the chief couplings are given whole. In the model, parallel spins lie 6.2 meV per spin above this order, with the structure held.", "Cooled in UppASD, the model ends in a spiral or canted state, 3.1 meV per spin below this order. That gain is 12.0% of the cooled state's energy. In that state the Mo–Mo pairs at 3.12 Å that are opposed in this order have a mean cosine of −0.22, and the Mo–Mo pairs at 6.92 Å that are parallel in this order have a mean cosine of −0.90.", "In a classical Monte Carlo (UppASD) the cooled state orders at 113 K, against 197 K in mean field. Since that state isn't the collinear order that was calculated, neither of its temperatures is given as a value. Couplings from small turns may not hold so far from the calculated order, so they suggest only that turning some spins would lower it. Moments this small change their size as they turn, which the model leaves out, so the temperatures may be wrong by a factor of two or more.", "The remaining notes are on the crystal's structure and ground state.", "Learned potentials relaxed some other structures of this formula and put them higher, and DFT didn't calculate them, so one may still be lower.", "The magnetic order is undecided, since the lowest states are too close to rank with confidence."]}, "run_times": {"this_property": ["r²SCAN single point (12 atoms, 108 k-points, spin-polarised, light settings): 39 s on 4 vCPUs (AMD EPYC).", "r²SCAN single point with exchange couplings (12 atoms, 686 k-points, spin-polarised): 2.1 h on 16 vCPUs (Intel Xeon).", "UppASD, classical Heisenberg Monte Carlo temperature scan with the model's ground state (4 spins and 648 couplings per cell, supercells of some thousands of spins): 33 s on 16 vCPUs (AMD EPYC).", "Together these used 34 vCPU-hours."]}}